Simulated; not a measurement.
{"formula": "CuS", "space_group": "P6_3/mmc", "property": "optical phonons", "units": {"highest phonon at Γ without LO–TO splitting": "cm⁻¹", "highest phonon at Γ with LO–TO splitting": "cm⁻¹"}, "notes": ["The starting structure is a measured one from the Crystallography Open Database, with 12 atoms in the primitive cell.", "Each ground state has the lowest of a few collinear magnetic orders, which needn't be the real crystal's.", "A method without structure_from relaxed the crystal itself. Its time sums all of its runs on this crystal, with any search of magnetic orders. A method with structure_from starts from that ground state, whose runs its time leaves out, and so does one with relaxed_again_from, which then relaxes the crystal by its own method. Runs on elements and free atoms, which many crystals share, are mostly left out too. Machines differ, so like runs' times can differ severalfold. K-points are counted before symmetry."], "caution": "Some of these results are doubtful; see the notes after them.", "calculated": {"learned potentials": [{"method": "PET-MAD, harmonic, on a structure that the potential relaxed and DFT didn't", "program": "the learned potential PET-MAD", "relaxed_again_from": "r²SCAN", "calculation": "harmonic phonons in a learned potential", "values": {"highest phonon at Γ without LO–TO splitting": 440}, "vCPU_hours": 0.04, "longest_run": "phonopy, phonon spectrum and thermal properties from given force constants (12 atoms): 2 s on 4 vCPUs (AMD EPYC)"}, {"method": "PET-OMAD, harmonic, on a structure that the potential relaxed and DFT didn't", "program": "the learned potential PET-OMAD", "relaxed_again_from": "r²SCAN", "calculation": "harmonic phonons in a learned potential", "caution": "Some of these results are doubtful; see the notes after them.", "values": {"highest phonon at Γ without LO–TO splitting": 444}, "vCPU_hours": 0.027, "longest_run": "phonopy, phonon spectrum and thermal properties from given force constants (12 atoms): 1 s on 4 vCPUs (AMD EPYC)", "notes_on_the_results": {"notes": ["Stability: there are imaginary modes at 2 of the 4 wavevectors that were calculated.", "With every imaginary mode, which is 5.1% of all, taken as a real one of the same size, the sums over the zone give a mean frequency of 199 cm⁻¹, a zero-point energy of 37.0 meV per atom, and at 298 K an entropy of 35.3 and a heat capacity of 22.6 J/(K·mol of atoms)."]}}, {"method": "PET-OMat, harmonic, on a structure that the potential relaxed and DFT didn't", "program": "the learned potential PET-OMat", "relaxed_again_from": "r²SCAN", "calculation": "harmonic phonons in a learned potential", "caution": "Some of these results are doubtful; see the notes after them.", "values": {"highest phonon at Γ without LO–TO splitting": 428}, "vCPU_hours": 0.028, "longest_run": "phonopy, phonon spectrum and thermal properties from given force constants (12 atoms): 2 s on 4 vCPUs (AMD EPYC)", "notes_on_the_results": {"notes": ["Stability: there are imaginary modes at 2 of the 4 wavevectors that were calculated.", "With every imaginary mode, which is 1.0% of all, taken as a real one of the same size, the sums over the zone give a mean frequency of 190 cm⁻¹, a zero-point energy of 35.4 meV per atom, and at 298 K an entropy of 34.8 and a heat capacity of 22.8 J/(K·mol of atoms)."]}}], "the local density approximation": [{"method": "LDA", "program": "our DFT code", "structure_from": "LDA", "calculation": "lattice dynamics at Γ", "qualified_as": {"highest phonon at Γ with LO–TO splitting": "the same as without the splitting, since it is a metal in LDA"}, "notes": ["An imaginary frequency means that in LDA the crystal would distort along that vibration."], "values": {"highest phonon at Γ without LO–TO splitting": 456, "highest phonon at Γ with LO–TO splitting": 456}, "vCPU_hours": 0.68, "longest_run": "Our DFT code, LDA DFPT Γ-point phonons with their ground state (12 atoms, 507 k-points): 2.5 min on 16 vCPUs (Intel Xeon)"}], "GGAs": [{"method": "AM05", "program": "VASP 6.6.1", "structure_from": "AM05", "calculation": "lattice dynamics at Γ", "qualified_as": {"highest phonon at Γ with LO–TO splitting": "the same as without the splitting, since it is a metal in AM05"}, "caution": "Some of these results are doubtful; see the notes after them.", "values": {"highest phonon at Γ without LO–TO splitting": 452, "highest phonon at Γ with LO–TO splitting": 452}}, {"method": "BLYP", "program": "our DFT code", "structure_from": "BLYP", "calculation": "lattice dynamics at Γ", "qualified_as": {"highest phonon at Γ with LO–TO splitting": "the same as without the splitting, since it is a metal in BLYP"}, "values": {"highest phonon at Γ without LO–TO splitting": 390, "highest phonon at Γ with LO–TO splitting": 390}, "vCPU_hours": 0.52, "longest_run": "Our DFT code, BLYP DFPT Γ-point phonons with their ground state (12 atoms, 507 k-points): 1.9 min on 16 vCPUs (AMD EPYC)"}, {"method": "PBE", "program": "our DFT code", "structure_from": "PBE", "calculation": "lattice dynamics at Γ", "qualified_as": {"highest phonon at Γ with LO–TO splitting": "the same as without the splitting, since it is a metal in PBE"}, "caution": "Some of these results are doubtful; see the notes after them.", "values": {"highest phonon at Γ without LO–TO splitting": 428, "highest phonon at Γ with LO–TO splitting": 428}, "vCPU_hours": 0.74, "longest_run": "Our DFT code, PBE DFPT Γ-point phonons with their ground state (12 atoms, 507 k-points): 2.8 min on 16 vCPUs (AMD EPYC)", "notes_on_the_results": {"notes": ["The lowest frequency is too near zero to tell whether the crystal would distort, since for such a vibration a real one under 36 cm⁻¹ can't be told from an imaginary one."]}}, {"method": "PBEsol", "program": "our DFT code", "structure_from": "PBEsol", "calculation": "lattice dynamics at Γ", "qualified_as": {"highest phonon at Γ with LO–TO splitting": "the same as without the splitting, since it is a metal in PBEsol"}, "caution": "Some of these results are doubtful; see the notes after them.", "values": {"highest phonon at Γ without LO–TO splitting": 447, "highest phonon at Γ with LO–TO splitting": 447}, "vCPU_hours": 0.46, "longest_run": "Our DFT code, PBEsol DFPT Γ-point phonons with their ground state (12 atoms, 507 k-points): 1.7 min on 16 vCPUs (AMD EPYC)"}, {"method": "PBEsol, harmonic, on the crystal relaxed again in that", "program": "our DFT code", "relaxed_again_from": "r²SCAN", "calculation": "harmonic phonons", "caution": "Some of these results are doubtful; see the notes after them.", "values": {"highest phonon at Γ without LO–TO splitting": 448}, "vCPU_hours": 61, "longest_run": "Our DFT code, PBEsol single point (24 atoms, 972 k-points): 15 min on 16 vCPUs (AMD EPYC)", "notes_on_the_results": {"notes": ["Stability: there are imaginary modes at 2 of the 4 wavevectors that were calculated.", "With every imaginary mode, which is 2.6% of all, taken as a real one of the same size, the sums over the zone give a mean frequency of 205 cm⁻¹, a zero-point energy of 38.1 meV per atom, and at 298 K an entropy of 33.6 and a heat capacity of 22.5 J/(K·mol of atoms)."]}}, {"method": "revPBE", "program": "our DFT code", "structure_from": "revPBE", "calculation": "lattice dynamics at Γ", "qualified_as": {"highest phonon at Γ with LO–TO splitting": "the same as without the splitting, since it is a metal in revPBE"}, "caution": "Some of these results are doubtful; see the notes after them.", "values": {"highest phonon at Γ without LO–TO splitting": 421, "highest phonon at Γ with LO–TO splitting": 421}, "vCPU_hours": 0.8, "longest_run": "Our DFT code, revPBE DFPT Γ-point phonons with their ground state (12 atoms, 507 k-points): 3.0 min on 16 vCPUs (Intel Xeon)"}, {"method": "RPBE", "program": "our DFT code", "structure_from": "RPBE", "calculation": "lattice dynamics at Γ", "qualified_as": {"highest phonon at Γ with LO–TO splitting": "the same as without the splitting, since it is a metal in RPBE"}, "caution": "Some of these results are doubtful; see the notes after them.", "values": {"highest phonon at Γ without LO–TO splitting": 418, "highest phonon at Γ with LO–TO splitting": 418}, "vCPU_hours": 1.1, "longest_run": "Our DFT code, RPBE DFPT Γ-point phonons with their ground state (12 atoms, 507 k-points): 4.2 min on 16 vCPUs (Intel Xeon)"}], "GGAs with dispersion forces": [{"method": "BEEF-vdW", "program": "VASP 6.6.1", "structure_from": "BEEF-vdW", "calculation": "lattice dynamics at Γ", "qualified_as": {"highest phonon at Γ with LO–TO splitting": "the same as without the splitting, since it is a metal in BEEF-vdW"}, "caution": "Some of these results are doubtful; see the notes after them.", "values": {"highest phonon at Γ without LO–TO splitting": 431, "highest phonon at Γ with LO–TO splitting": 431}}, {"method": "optB86b-vdW", "program": "VASP 6.6.1", "structure_from": "optB86b-vdW", "calculation": "lattice dynamics at Γ", "qualified_as": {"highest phonon at Γ with LO–TO splitting": "the same as without the splitting, since it is a metal in optB86b-vdW"}, "caution": "Some of these results are doubtful; see the notes after them.", "values": {"highest phonon at Γ without LO–TO splitting": 431, "highest phonon at Γ with LO–TO splitting": 431}}, {"method": "optB88-vdW", "program": "VASP 6.6.1", "structure_from": "optB88-vdW", "calculation": "lattice dynamics at Γ", "qualified_as": {"highest phonon at Γ with LO–TO splitting": "the same as without the splitting, since it is a metal in optB88-vdW"}, "caution": "Some of these results are doubtful; see the notes after them.", "values": {"highest phonon at Γ without LO–TO splitting": 418, "highest phonon at Γ with LO–TO splitting": 418}, "notes_on_the_results": {"notes": ["The lowest frequency is too near zero to tell whether the crystal would distort, since for such a vibration a real one under 35 cm⁻¹ can't be told from an imaginary one."]}}, {"method": "PBE+D3", "program": "our DFT code", "structure_from": "PBE+D3", "calculation": "lattice dynamics at Γ", "qualified_as": {"highest phonon at Γ with LO–TO splitting": "the same as without the splitting, since it is a metal in PBE+D3"}, "caution": "Some of these results are doubtful; see the notes after them.", "values": {"highest phonon at Γ without LO–TO splitting": 450, "highest phonon at Γ with LO–TO splitting": 450}, "vCPU_hours": 0.55, "longest_run": "Our DFT code, PBE+D3 DFPT Γ-point phonons with their ground state (12 atoms, 507 k-points): 2.0 min on 16 vCPUs (AMD EPYC)"}, {"method": "rev-vdW-DF2", "program": "VASP 6.6.1", "structure_from": "rev-vdW-DF2", "calculation": "lattice dynamics at Γ", "qualified_as": {"highest phonon at Γ with LO–TO splitting": "the same as without the splitting, since it is a metal in rev-vdW-DF2"}, "caution": "Some of these results are doubtful; see the notes after them.", "values": {"highest phonon at Γ without LO–TO splitting": 429, "highest phonon at Γ with LO–TO splitting": 429}, "notes_on_the_results": {"notes": ["The lowest frequency is too near zero to tell whether the crystal would distort, since for such a vibration a real one under 36 cm⁻¹ can't be told from an imaginary one."]}}, {"method": "revPBE+D3", "program": "our DFT code", "structure_from": "revPBE+D3", "calculation": "lattice dynamics at Γ", "qualified_as": {"highest phonon at Γ with LO–TO splitting": "the same as without the splitting, since it is a metal in revPBE+D3"}, "values": {"highest phonon at Γ without LO–TO splitting": 465, "highest phonon at Γ with LO–TO splitting": 465}, "vCPU_hours": 0.54, "longest_run": "Our DFT code, revPBE+D3 DFPT Γ-point phonons with their ground state (12 atoms, 507 k-points): 2.0 min on 16 vCPUs (AMD EPYC)", "notes_on_the_results": {"notes": ["An imaginary frequency means that in revPBE+D3 the crystal would distort along that vibration."]}}, {"method": "rVV10", "program": "VASP 6.6.1", "structure_from": "rVV10", "calculation": "lattice dynamics at Γ", "qualified_as": {"highest phonon at Γ with LO–TO splitting": "the same as without the splitting, since it is a metal in rVV10"}, "caution": "Some of these results are doubtful; see the notes after them.", "values": {"highest phonon at Γ without LO–TO splitting": 414, "highest phonon at Γ with LO–TO splitting": 414}, "notes_on_the_results": {"notes": ["The lowest frequency is too near zero to tell whether the crystal would distort, since for such a vibration a real one under 35 cm⁻¹ can't be told from an imaginary one."]}}, {"method": "vdW-DF-cx", "program": "VASP 6.6.1", "structure_from": "vdW-DF-cx", "calculation": "lattice dynamics at Γ", "qualified_as": {"highest phonon at Γ with LO–TO splitting": "the same as without the splitting, since it is a metal in vdW-DF-cx"}, "caution": "Some of these results are doubtful; see the notes after them.", "values": {"highest phonon at Γ without LO–TO splitting": 438, "highest phonon at Γ with LO–TO splitting": 438}}, {"method": "vdW-DF2", "program": "VASP 6.6.1", "structure_from": "vdW-DF2", "calculation": "lattice dynamics at Γ", "qualified_as": {"highest phonon at Γ with LO–TO splitting": "the same as without the splitting, since it is a metal in vdW-DF2"}, "values": {"highest phonon at Γ without LO–TO splitting": 376, "highest phonon at Γ with LO–TO splitting": 376}}, {"method": "vdW-DF3-opt2", "program": "VASP 6.6.1", "structure_from": "vdW-DF3-opt2", "calculation": "lattice dynamics at Γ", "qualified_as": {"highest phonon at Γ with LO–TO splitting": "the same as without the splitting, since it is a metal in vdW-DF3-opt2"}, "caution": "Some of these results are doubtful; see the notes after them.", "values": {"highest phonon at Γ without LO–TO splitting": 431, "highest phonon at Γ with LO–TO splitting": 431}}], "meta-GGAs": [{"method": "LAK", "program": "VASP 6.6.1", "structure_from": "LAK", "calculation": "lattice dynamics at Γ", "qualified_as": {"highest phonon at Γ with LO–TO splitting": "the same as without the splitting, since it is a metal in LAK"}, "values": {"highest phonon at Γ without LO–TO splitting": 459, "highest phonon at Γ with LO–TO splitting": 459}}, {"method": "MS2", "program": "VASP 6.6.1", "structure_from": "MS2", "calculation": "lattice dynamics at Γ", "qualified_as": {"highest phonon at Γ with LO–TO splitting": "the same as without the splitting, since it is a metal in MS2"}, "values": {"highest phonon at Γ without LO–TO splitting": 458, "highest phonon at Γ with LO–TO splitting": 458}, "notes_on_the_results": {"notes": ["An imaginary frequency means that in MS2 the crystal would distort along that vibration."]}}, {"method": "OFR2", "program": "VASP 6.6.1", "structure_from": "OFR2", "calculation": "lattice dynamics at Γ", "qualified_as": {"highest phonon at Γ with LO–TO splitting": "the same as without the splitting, since it is a metal in OFR2"}, "caution": "Some of these results are doubtful; see the notes after them.", "values": {"highest phonon at Γ without LO–TO splitting": 435, "highest phonon at Γ with LO–TO splitting": 435}}, {"method": "revTPSS", "program": "VASP 6.6.1", "structure_from": "revTPSS", "calculation": "lattice dynamics at Γ", "qualified_as": {"highest phonon at Γ with LO–TO splitting": "the same as without the splitting, since it is a metal in revTPSS"}, "values": {"highest phonon at Γ without LO–TO splitting": 435, "highest phonon at Γ with LO–TO splitting": 435}, "notes_on_the_results": {"notes": ["An imaginary frequency means that in revTPSS the crystal would distort along that vibration."]}}, {"method": "r²SCAN", "program": "our DFT code", "structure_from": "r²SCAN", "calculation": "lattice dynamics at Γ", "qualified_as": {"highest phonon at Γ with LO–TO splitting": "the same as without the splitting, since it is a metal in r²SCAN"}, "caution": "Some of these results are doubtful; see the notes after them.", "values": {"highest phonon at Γ without LO–TO splitting": 450, "highest phonon at Γ with LO–TO splitting": 450}, "vCPU_hours": 1.6, "longest_run": "Our DFT code, r²SCAN DFPT Γ-point phonons with their ground state (12 atoms, 507 k-points): 6.0 min on 16 vCPUs (AMD EPYC)"}, {"method": "r²SCAN+D3", "program": "our DFT code", "structure_from": "r²SCAN+D3", "calculation": "lattice dynamics at Γ", "qualified_as": {"highest phonon at Γ with LO–TO splitting": "the same as without the splitting, since it is a metal in r²SCAN+D3"}, "caution": "Some of these results are doubtful; see the notes after them.", "values": {"highest phonon at Γ without LO–TO splitting": 461, "highest phonon at Γ with LO–TO splitting": 461}, "vCPU_hours": 2.0, "longest_run": "Our DFT code, r²SCAN+D3 DFPT Γ-point phonons with their ground state (12 atoms, 507 k-points): 7.5 min on 16 vCPUs (AMD EPYC)", "notes_on_the_results": {"notes": ["The lowest frequency is too near zero to tell whether the crystal would distort, since for such a vibration a real one under 39 cm⁻¹ can't be told from an imaginary one."]}}, {"method": "r²SCAN+D4", "program": "our DFT code", "structure_from": "r²SCAN+D4", "calculation": "lattice dynamics at Γ", "qualified_as": {"highest phonon at Γ with LO–TO splitting": "the same as without the splitting, since it is a metal in r²SCAN+D4"}, "caution": "Some of these results are doubtful; see the notes after them.", "values": {"highest phonon at Γ without LO–TO splitting": 458, "highest phonon at Γ with LO–TO splitting": 458}, "vCPU_hours": 0.53, "longest_run": "Our DFT code, r²SCAN+D4 finite-difference Γ-point phonons with their ground state (12 atoms, 507 k-points): 2.0 min on 16 vCPUs (AMD EPYC)", "notes_on_the_results": {"notes": ["The lowest frequency is too near zero to tell whether the crystal would distort, since for such a vibration a real one under 39 cm⁻¹ can't be told from an imaginary one."]}}, {"method": "r²SCAN+rVV10", "program": "our DFT code", "structure_from": "r²SCAN+rVV10", "calculation": "lattice dynamics at Γ", "qualified_as": {"highest phonon at Γ with LO–TO splitting": "the same as without the splitting, since it is a metal in r²SCAN+rVV10"}, "caution": "Some of these results are doubtful; see the notes after them.", "values": {"highest phonon at Γ without LO–TO splitting": 454, "highest phonon at Γ with LO–TO splitting": 454}, "vCPU_hours": 0.96, "longest_run": "Our DFT code, r²SCAN+rVV10 finite-difference Γ-point phonons with their ground state (12 atoms, 507 k-points): 3.6 min on 16 vCPUs (Intel Xeon)", "notes_on_the_results": {"notes": ["The lowest frequency is too near zero to tell whether the crystal would distort, since for such a vibration a real one under 39 cm⁻¹ can't be told from an imaginary one."]}}, {"method": "r²SCAN, harmonic", "program": "our DFT code", "structure_from": "r²SCAN", "calculation": "harmonic phonons", "qualified_as": {"highest phonon at Γ with LO–TO splitting": "the same as without the splitting, since it is a metal in r²SCAN"}, "caution": "Some of these results are doubtful; see the notes after them.", "values": {"highest phonon at Γ without LO–TO splitting": 451, "highest phonon at Γ with LO–TO splitting": 451}, "vCPU_hours": 57, "longest_run": "Our DFT code, r²SCAN single point (24 atoms, 1,200 k-points): 30 min on 16 vCPUs (Intel Xeon)", "notes_on_the_results": {"notes": ["One more wave was calculated, where the interpolation was imaginary.", "Stability: not settled.", "With every imaginary mode taken as a real one of the same size, the sums over the zone give a mean frequency of 201 cm⁻¹, a zero-point energy of 37.4 meV per atom, and at 298 K an entropy of 32.6 and a heat capacity of 22.6 J/(K·mol of atoms)."]}}, {"method": "r²SCAN-L", "program": "VASP 6.6.1", "structure_from": "r²SCAN-L", "calculation": "lattice dynamics at Γ", "qualified_as": {"highest phonon at Γ with LO–TO splitting": "the same as without the splitting, since it is a metal in r²SCAN-L"}, "caution": "Some of these results are doubtful; see the notes after them.", "values": {"highest phonon at Γ without LO–TO splitting": 424, "highest phonon at Γ with LO–TO splitting": 424}, "notes_on_the_results": {"notes": ["The lowest frequency is too near zero to tell whether the crystal would distort, since for such a vibration a real one under 36 cm⁻¹ can't be told from an imaginary one."]}}, {"method": "SCAN", "program": "VASP 6.6.1", "structure_from": "SCAN", "calculation": "lattice dynamics at Γ", "qualified_as": {"highest phonon at Γ with LO–TO splitting": "the same as without the splitting, since it is a metal in SCAN"}, "caution": "Some of these results are doubtful; see the notes after them.", "values": {"highest phonon at Γ without LO–TO splitting": 446, "highest phonon at Γ with LO–TO splitting": 446}}], "hybrid functionals": [{"method": "B3LYP", "program": "our DFT code", "structure_from": "B3LYP", "calculation": "lattice dynamics at Γ", "qualified_as": {"highest phonon at Γ with LO–TO splitting": "the same as without the splitting, since it is a metal in B3LYP"}, "values": {"highest phonon at Γ without LO–TO splitting": 475, "highest phonon at Γ with LO–TO splitting": 475}, "vCPU_hours": 25, "longest_run": "Our DFT code, B3LYP finite-difference Γ-point phonons with their ground state (12 atoms, 507 k-points): 46 min on 32 vCPUs (AMD EPYC)"}, {"method": "HSE06", "program": "our DFT code", "structure_from": "HSE06", "calculation": "lattice dynamics at Γ", "magnetic_order_of_its_ground_state": "ferromagnetic, too faint to trust", "qualified_as": {"highest phonon at Γ with LO–TO splitting": "the same as without the splitting, since it is a metal in HSE06"}, "caution": "Some of these results are doubtful; see the notes after them.", "values": {"highest phonon at Γ without LO–TO splitting": 511, "highest phonon at Γ with LO–TO splitting": 511}, "vCPU_hours": 68, "longest_run": "Our DFT code, HSE06 finite-difference Γ-point phonons with their ground state (12 atoms, 507 k-points, spin-polarised): 2.1 h on 32 vCPUs (Intel Xeon)"}, {"method": "HSE06+D3", "program": "our DFT code", "structure_from": "HSE06+D3", "calculation": "lattice dynamics at Γ", "magnetic_order_of_its_ground_state": "ferromagnetic, too faint to trust", "qualified_as": {"highest phonon at Γ with LO–TO splitting": "the same as without the splitting, since it is a metal in HSE06+D3"}, "caution": "Some of these results are doubtful; see the notes after them.", "values": {"highest phonon at Γ without LO–TO splitting": 531, "highest phonon at Γ with LO–TO splitting": 531}, "vCPU_hours": 60, "longest_run": "Our DFT code, HSE06+D3 finite-difference Γ-point phonons with their ground state (12 atoms, 507 k-points, spin-polarised): 1.9 h on 32 vCPUs (Intel Xeon)", "notes_on_the_results": {"notes": ["The lowest frequency is too near zero to tell whether the crystal would distort, since for such a vibration a real one under 45 cm⁻¹ can't be told from an imaginary one."]}}, {"method": "HSEsol", "program": "our DFT code", "structure_from": "HSEsol", "calculation": "lattice dynamics at Γ", "magnetic_order_of_its_ground_state": "ferromagnetic, too faint to trust", "qualified_as": {"highest phonon at Γ with LO–TO splitting": "the same as without the splitting, since it is a metal in HSEsol"}, "caution": "Some of these results are doubtful; see the notes after them.", "values": {"highest phonon at Γ without LO–TO splitting": 519, "highest phonon at Γ with LO–TO splitting": 519}, "vCPU_hours": 59, "longest_run": "Our DFT code, HSEsol finite-difference Γ-point phonons with their ground state (12 atoms, 507 k-points, spin-polarised): 1.8 h on 32 vCPUs (Intel Xeon)", "notes_on_the_results": {"notes": ["The lowest frequency is too near zero to tell whether the crystal would distort, since for such a vibration a real one under 44 cm⁻¹ can't be told from an imaginary one."]}}, {"method": "r²SCAN0", "program": "our DFT code", "structure_from": "r²SCAN0", "calculation": "lattice dynamics at Γ", "qualified_as": {"highest phonon at Γ with LO–TO splitting": "the same as without the splitting, since it is a metal in r²SCAN0"}, "caution": "Some of these results are doubtful; see the notes after them.", "values": {"highest phonon at Γ without LO–TO splitting": 525, "highest phonon at Γ with LO–TO splitting": 525}, "vCPU_hours": 134, "longest_run": "Our DFT code, r²SCAN0 finite-difference Γ-point phonons with their ground state (12 atoms, 507 k-points): 4.2 h on 32 vCPUs (AMD EPYC)", "notes_on_the_results": {"notes": ["The lowest frequency is too near zero to tell whether the crystal would distort, since for such a vibration a real one under 45 cm⁻¹ can't be told from an imaginary one.", "The forces are far from proportional to the displacements, so these frequencies are rough."]}}, {"method": "r²SCANh", "program": "our DFT code", "structure_from": "r²SCANh", "calculation": "lattice dynamics at Γ", "qualified_as": {"highest phonon at Γ with LO–TO splitting": "the same as without the splitting, since it is a metal in r²SCANh"}, "caution": "Some of these results are doubtful; see the notes after them.", "values": {"highest phonon at Γ without LO–TO splitting": 485, "highest phonon at Γ with LO–TO splitting": 485}, "vCPU_hours": 17, "longest_run": "Our DFT code, r²SCANh finite-difference Γ-point phonons with their ground state (12 atoms, 507 k-points): 33 min on 32 vCPUs (AMD EPYC)"}]}, "without_a_value": [{"methods": ["the dielectric response, on r²SCAN in our DFT code"], "why": "Our set-up doesn't run it: A permittivity needs an insulator, and this crystal has no gap, or almost none. That goes by its ground state in r²SCAN, and not by the real crystal."}, {"methods": ["the dielectric response, on HSE06 in our DFT code"], "why": "Our set-up doesn't run it: A permittivity needs an insulator, and this crystal has no gap, or almost none. That goes by its ground state in HSE06, and not by the real crystal."}, {"methods": ["the dielectric response, on HSE06+D3 in our DFT code"], "why": "Our set-up doesn't run it: A permittivity needs an insulator, and this crystal has no gap, or almost none. That goes by its ground state in HSE06+D3, and not by the real crystal."}, {"methods": ["the dielectric response, on HSEsol in our DFT code"], "why": "Our set-up doesn't run it: A permittivity needs an insulator, and this crystal has no gap, or almost none. That goes by its ground state in HSEsol, and not by the real crystal."}, {"methods": ["the dielectric response, on PBE0 in our DFT code"], "why": "Our set-up doesn't run it: A permittivity needs an insulator, and this crystal has no gap, or almost none. That goes by its ground state in PBE0, and not by the real crystal."}, {"methods": ["the dielectric response, on B3LYP in our DFT code"], "why": "Our set-up doesn't run it: A permittivity needs an insulator, and this crystal has no gap, or almost none. That goes by its ground state in B3LYP, and not by the real crystal."}, {"methods": ["the dielectric response, on r²SCANh in our DFT code"], "why": "Our set-up doesn't run it: A permittivity needs an insulator, and this crystal has no gap, or almost none. That goes by its ground state in r²SCANh, and not by the real crystal."}, {"methods": ["the dielectric response, on r²SCAN0 in our DFT code"], "why": "Our set-up doesn't run it: A permittivity needs an insulator, and this crystal has no gap, or almost none. That goes by its ground state in r²SCAN0, and not by the real crystal."}, {"methods": ["the dielectric response, on LDA in our DFT code"], "why": "Our set-up doesn't run it: A permittivity needs an insulator, and this crystal has no gap, or almost none. That goes by its ground state in LDA, and not by the real crystal."}, {"methods": ["the dielectric response, on PBEsol in our DFT code"], "why": "Our set-up doesn't run it: A permittivity needs an insulator, and this crystal has no gap, or almost none. That goes by its ground state in PBEsol, and not by the real crystal."}, {"methods": ["the dielectric response, on RPBE in our DFT code"], "why": "Our set-up doesn't run it: A permittivity needs an insulator, and this crystal has no gap, or almost none. That goes by its ground state in RPBE, and not by the real crystal."}, {"methods": ["the dielectric response, on revPBE in our DFT code"], "why": "Our set-up doesn't run it: A permittivity needs an insulator, and this crystal has no gap, or almost none. That goes by its ground state in revPBE, and not by the real crystal."}, {"methods": ["the dielectric response, on BLYP in our DFT code"], "why": "Our set-up doesn't run it: A permittivity needs an insulator, and this crystal has no gap, or almost none. That goes by its ground state in BLYP, and not by the real crystal."}, {"methods": ["the dielectric response, on revPBE+D3 in our DFT code"], "why": "Our set-up doesn't run it: A permittivity needs an insulator, and this crystal has no gap, or almost none. That goes by its ground state in revPBE+D3, and not by the real crystal."}, {"methods": ["the dielectric response, on r²SCAN+rVV10 in our DFT code"], "why": "Our set-up doesn't run it: A permittivity needs an insulator, and this crystal has no gap, or almost none. That goes by its ground state in r²SCAN+rVV10, and not by the real crystal."}, {"methods": ["the dielectric response, on r²SCAN+D3 in our DFT code"], "why": "Our set-up doesn't run it: A permittivity needs an insulator, and this crystal has no gap, or almost none. That goes by its ground state in r²SCAN+D3, and not by the real crystal."}, {"methods": ["the dielectric response, on r²SCAN+D4 in our DFT code"], "why": "Our set-up doesn't run it: A permittivity needs an insulator, and this crystal has no gap, or almost none. That goes by its ground state in r²SCAN+D4, and not by the real crystal."}, {"methods": ["the dielectric response, on PBE in our DFT code"], "why": "Our set-up doesn't run it: A permittivity needs an insulator, and this crystal has no gap, or almost none. That goes by its ground state in PBE, and not by the real crystal."}, {"methods": ["the dielectric response, on PBE+D3 in our DFT code"], "why": "Our set-up doesn't run it: A permittivity needs an insulator, and this crystal has no gap, or almost none. That goes by its ground state in PBE+D3, and not by the real crystal."}, {"methods": ["lattice dynamics at Γ, on PBE0 in our DFT code"], "why": "It gave no result. It was stopped before it finished. "}], "notes_on_the_results": {"notes_on_several_methods": [{"methods": ["AM05", "PBEsol", "PBE+D3", "r²SCAN", "SCAN"], "note": "The lowest frequency is too near zero to tell whether the crystal would distort, since for such a vibration a real one under 38 cm⁻¹ can't be told from an imaginary one."}, {"methods": ["revPBE", "RPBE", "BEEF-vdW", "HSE06", "r²SCANh"], "note": "The lowest frequency is too near zero to tell whether the crystal would distort, since for such a vibration a real one under 20 cm⁻¹ can't be told from an imaginary one."}, {"methods": ["optB86b-vdW", "vdW-DF-cx", "vdW-DF3-opt2", "OFR2"], "note": "The lowest frequency is too near zero to tell whether the crystal would distort, since for such a vibration a real one under 37 cm⁻¹ can't be told from an imaginary one."}]}}